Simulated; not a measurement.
{"formula": "AuSbAs2", "space_group": "C2/m", "property": "Mössbauer parameters", "of": {"nucleus": "121Sb"}, "method": {"name": "r²SCAN", "program": "dft", "known_error": "In our tests its isomer shifts missed 16 measured ones by 0.5 mm/s on average, and its quadrupole couplings missed 83 measured ones of various elements, three of them Sb's, by 10% in the median."}, "notes": ["The parameters are for atoms at rest. Velocities are for the γ ray of 37.13 keV. The coupling is eQVzz, for the ground level's tabulated quadrupole moment Q of −543 mb (Stone, IAEA, INDC(NDS)-0833, 2021).", "The isomer shift is against InSb, from the density at the nucleus by a straight line that is fitted to the measured shifts of 16 sites. In our tests that line put InSb itself at +0.47 mm/s, and not at zero. How well it ranks similar crystals hasn't been tested.", "Spin–orbit coupling is left out, which can move the gradients at and beside Au and Sb. In our tests it moved some heavy elements' by next to nothing, and Bi's in Bi₂Se₃ by over half."], "structure": {"cell": {"a": 11.829, "b": 3.642, "c": 4.488, "beta": 111.18}, "sites": [["Au", "2a", 0, 0, 0], ["Sb", "2d", 0, 0.5, 0.5], ["As", "4i", 0.2382, 0, 0.1718]], "relaxed_in": "r²SCAN", "starting_structure": "a calculated one from the Alexandria database"}, "values": {"sites": {"Sb": {"isomer_shift_mm_per_s": -2.96, "quadrupole_coupling_mm_per_s": 5.46, "Vzz_1e21_V_per_m2": -12.5, "asymmetry": 0.27, "Vzz_axis": "along c"}}}, "ground_state": {"method": "r²SCAN", "program": "dft", "energy_above_hull_meV_per_atom": 34, "magnetic_order": "none"}, "notes_on_the_results": {"notes": ["By Löwdin's projections, Sb's valence shell holds 1.84 s and 3.23 p electrons, of which the p orbital along the axis of Vzz holds 1.23 electrons, and the two across it 1.00 each on average. These counts move charge from anions to cations, so they compare only between sites with like neighbours, and to about 0.03 electron. In our tests such counts followed large changes of a gradient, but not always those of about 10%. In a few test crystals an s electron was worth about −19 mm/s of shift, and a p electron +1."]}, "run_times": {"this_property": ["r²SCAN single point with electric field gradients, 2 runs (4 atoms): 27 s (4,608 k-points) and 44 s (11,979 k-points) on 16 vCPUs (AMD EPYC).", "r²SCAN single point (4 atoms, 2,700 k-points): 17 s on 16 vCPUs (AMD EPYC).", "Together these used 23 vCPU-minutes."]}}